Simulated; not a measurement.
{"subject": "A step of wet etching: the Si–O bond of SiH(GeH₃)₂–OH, attacked in water by F⁻, with 3 further water molecules", "context": "The cluster is a free molecule that stands for one site of SiGe, with no lattice to hold it. The etchant is met in ammonium fluoride and buffered HF. Clusters and etchants are crossed systematically, so this needn't be a workable etch, and one step's rate isn't a film's etch rate.", "cluster_smiles": "[GeH3][SiH:1]([GeH3])[OH:2]", "etchant_smiles": "[F-:3]", "numbered_atoms": "1 is the centre, 2 leaves it, and 3 or an atom like it attacks. Protons on N, O, S and halogens are free to move, so the names are of the starting forms.", "total_charge": -1, "method": {"search": "A learned potential (OrbMol-v2), with a correction for the solvent that we fitted to DFT, searched at random for the complexes, intermediates and saddles, with protons passing directly or by way of the other molecules. It kept only paths on which the named etchant breaks the named bond, though a water may bind the centre too, and which leave the cluster's other bonds whole. So an attack by another of the molecules, on another bond or on a capping group may be faster. Most of that search ran on a quicker network that we taught to copy the potential, which then refined the lowest. All structures are closed shells, so no path by way of radicals, or of the solid's own electrons and holes, was searched.", "structures_and_vibrations": "B3LYP-D4 in PySCF, in a C-PCM continuum of water with SMD's radii (but at least 2 Å for metals), then converged the lowest candidates, followed each saddle downhill to both its ends by relaxations in short steps, and gave the vibrations, by differences of its forces. Its basis is def2-SVP on H to F, and def2-TZVP on heavier atoms without the main groups' f functions, with diffuse functions on N, chalcogens and halogens. Every structure, vibration and energy here is from DFT or beyond. ", "energies": "Final energies are single points by PySCF, in the def2-TZVPD basis with density fitting, in SMD's continuum of water at 25 °C, with SMD18's radii for Br and I and at least 2 Å for each metal. Elements past Kr have def2's scalar-relativistic core potentials, and there is no other relativity, no spin–orbit coupling and no counterpoise correction. The second continuum is C-PCM, with 1.2 times the van der Waals radii (1.32 Å for H, and at least 2.4 Å for metals) and no surface tensions. The values in a vacuum are on the same structures. There most ions with two or more negative charges don't bind their last electrons, which only the basis holds in. CCSD(T) is a composite estimate of its basis limit in a vacuum, with ωB97M-V's solvation energy added: Hartree–Fock in quadruple zeta, MP2's correlation extrapolated from triple and quadruple zeta (both by PySCF), and Psi4's DLPNO-CCSD(T) less its local MP2 in triple zeta, with its normal cut-offs, but for a tight one on pairs and looser ones on triples. The bases are jun-cc-pV(n+d)Z for H, B to F and Al to Cl, cc-pwCVnZ for the d block, and aug-cc-pwCVnZ less its highest diffuse shell for the heavier p block, with core potentials from Cu on. The d block's outer cores and the heavier p block's d shells are correlated, and other cores are frozen. On 14 small reactions of ours, the local approximation was 0.014 eV (0.6% of their mean size) from canonical CCSD(T) on average, and at most 0.04 eV (3%), and bound every complex a little too weakly.", "charges_and_bond_orders": "Charges, Wiberg's bond orders (both in intrinsic atomic orbitals) and frontier levels are ωB97M-V's in SMD. Atoms are numbered by their lines in that point's own structure, and angles are in degrees.", "free_energies": "A free energy adds to each method's energy the zero-point and thermal terms of a rigid rotor and harmonic oscillator, with Grimme's free-rotor entropy for soft modes, at 1 mol/L. Each state is the lowest arrangement that was found for it, with no symmetry number or entropy of conformers, so values are for one bond. Changes of conformer and of hydrogen bonds, the moves of protons away from an intermediate's centre or within the reactants' and products' complexes, and a metal's uptake of water are all taken to be fast.", "barriers_and_rates": "The barrier is the largest rise in free energy along the path, from the separate reactants, their complex, or any intermediate that is reached before that rise's top. B3LYP-D4, with estimated thermal terms, judges which minima off the path are so reached. But where such a minimum seemed deep enough to raise the barrier, and its way in lay within about 30 kJ/mol of that top, ωB97M-V at 25 °C settles it for all methods. Every method's barrier is along the path that is lowest by ωB97M-V, which needn't be its own lowest. Rates are Eyring's, with no tunnelling or recrossing. The continuum is that of pure water at 25 °C at every temperature, which is a rough stand-in for a hot or concentrated bath, and its own entropy is counted in the energy. Bringing molecules together costs a gas's entropy here, so a barrier from the separate reactants probably grows too fast with temperature, by roughly 15 kJ/mol in 100 K, and these rates give no reliable activation energy."}, "known_errors": "These calculations missed their check against measurements, in every method. On 31 measured rates of molecules in water, ωB97M-V's barriers are 13 kJ/mol (17%) off on average, which is over a hundredfold in rate. It orders 49 of 53 clearly different pairs of molecules' rates rightly, but its differences are about as far off as the measured ones are large. Against 19 etch rates of Si, Ge and their compounds, each taken as one site's barrier, it's 27 kJ/mol (30%) off, and orders only 16 of 21 clear pairs rightly, so it doesn't predict selectivities. Its 22 activation energies are 30 kJ/mol (51%) too low on average. No molecule tested an oxidation, fluoride's attack on Si, or any bond of Si or Ge but Si–O, and nothing tested HfO₂, ZrO₂, a low-k film or any III–V compound but AlN. For Si–O bonds, ωB97M-V's barriers are 13 kJ/mol (19%) too high on average for four methylsiloxanes with H₃O⁺ and OH⁻, but 30 (30%) too low against six etch rates of silica. In our own tests, three new searches in place of the one, with an earlier and less thorough way of following them up, moved 102 barriers by 4 kJ/mol (6%) on average, 13 of them by over 10, and by at most 26. Converging and vibrating the structures again in a triple-zeta basis on every atom moved 21 smaller cases' barriers by 1.2 kJ/mol (1.4%) on average, and by at most 4. The forces leave out the grid's response. Adding it, on a finer grid, moved 34 structures' free energies by 0.3 kJ/mol on average (0.4% of a typical barrier), and by at most 3.", "separate_reactants": {"about": "The zero of every level is the cluster alone at 1 mol/L, and the etchant together with its waters at 1 mol/L, each in the continuum.", "cluster": {"centre": "Si2", "centre's_charge": 0.78, "centre's_neighbours": [{"atoms": "Si2–O1", "group": "OH, which leaves", "length_ang": 1.675, "bond_order": 0.74, "charge": -0.91, "hydrogen_bonds_accepted": 0}, {"atoms": "Si2–Ge3", "group": "GeH₃", "length_ang": 2.397, "bond_order": 0.95, "charge": 0.18, "angle_from_the_leaving_atom": 112}, {"atoms": "Si2–Ge4", "group": "GeH₃", "length_ang": 2.397, "bond_order": 0.95, "charge": 0.18, "angle_from_the_leaving_atom": 111}, {"atoms": "Si2–H6", "group": "H", "length_ang": 1.485, "bond_order": 0.93, "charge": -0.14, "angle_from_the_leaving_atom": 104}], "highest_filled_eV": -9.087, "lowest_empty_eV": 0.9}, "etchant_with_its_waters": {"molecules": "F⁻ + 3 H₂O", "highest_filled_eV": -11.043, "imaginary_modes_counted_as_real_per_cm": ["44i"]}}, "mechanism": "associative: the centre takes a new group, and the bond breaks afterwards", "lowest_path_found": [{"point": "the reactants' complex", "molecules": "Ge₂SiH₈O + F⁻ + 3 H₂O", "free_energy_at_25_C_kJ_per_mol": {"ωB97M-V": 19.8, "PBE0-D3(BJ)": 16.6, "r²SCAN-D4": 13.8, "LC-ωPBE-D3(BJ)": 22.3, "ωB97M-V in C-PCM": 21.9}, "energy_without_thermal_terms_by_ωB97M-V_kJ_per_mol": -48.1, "centre": "Si2", "centre's_charge": 0.77, "centre's_neighbours": [{"atoms": "Si2–O4", "group": "OH, which leaves", "length_ang": 1.658, "bond_order": 0.77, "charge": -0.92, "hydrogen_bonds_accepted": 1}, {"atoms": "Si2–Ge1", "group": "GeH₃", "length_ang": 2.398, "bond_order": 0.94, "charge": 0.17, "angle_from_the_leaving_atom": 112}, {"atoms": "Si2–Ge3", "group": "GeH₃", "length_ang": 2.399, "bond_order": 0.94, "charge": 0.19, "angle_from_the_leaving_atom": 113}, {"atoms": "Si2–H12", "group": "H", "length_ang": 1.488, "bond_order": 0.92, "charge": -0.15, "angle_from_the_leaving_atom": 106}]}, {"point": "saddle 1", "what": "Between the two ends of its descents, Si2–F5 forms.", "unstable_mode_per_cm": "117i", "that_mode_mostly_changes": ["Si2–F5"], "free_energy_at_25_C_kJ_per_mol": {"ωB97M-V": 37.1, "PBE0-D3(BJ)": 43.9, "r²SCAN-D4": 36.6, "LC-ωPBE-D3(BJ)": 48.0, "ωB97M-V in C-PCM": 30.6}, "energy_without_thermal_terms_by_ωB97M-V_kJ_per_mol": -29.2, "centre": "Si2", "centre's_charge": 0.89, "centre's_neighbours": [{"atoms": "Si2–O4", "group": "OH, which leaves", "length_ang": 1.683, "bond_order": 0.73, "charge": -0.91, "hydrogen_bonds_accepted": 0}, {"atoms": "Si2–Ge1", "group": "GeH₃", "length_ang": 2.397, "bond_order": 0.92, "charge": 0.16, "angle_from_the_leaving_atom": 119}, {"atoms": "Si2–Ge3", "group": "GeH₃", "length_ang": 2.439, "bond_order": 0.86, "charge": 0.1, "angle_from_the_leaving_atom": 96}, {"atoms": "Si2–F5", "group": "F", "length_ang": 2.154, "bond_order": 0.2, "charge": -0.66, "hydrogen_bonds_accepted": 2, "angle_from_the_leaving_atom": 82}, {"atoms": "Si2–H12", "group": "H", "length_ang": 1.486, "bond_order": 0.88, "charge": -0.18, "angle_from_the_leaving_atom": 118}], "other_imaginary_modes_counted_as_real_per_cm": ["7i"]}, {"point": "intermediate 1", "what": "an adduct", "molecules": "Ge₂SiH₈OF⁻ + 3 H₂O", "free_energy_at_25_C_kJ_per_mol": {"ωB97M-V": 23.8, "PBE0-D3(BJ)": 29.7, "r²SCAN-D4": 23.4, "LC-ωPBE-D3(BJ)": 37.1, "ωB97M-V in C-PCM": 15.0}, "energy_without_thermal_terms_by_ωB97M-V_kJ_per_mol": -45.0, "centre": "Si2", "centre's_charge": 0.99, "centre's_neighbours": [{"atoms": "Si2–O4", "group": "OH, which leaves", "length_ang": 1.709, "bond_order": 0.67, "charge": -0.88, "hydrogen_bonds_accepted": 1}, {"atoms": "Si2–Ge1", "group": "GeH₃", "length_ang": 2.518, "bond_order": 0.76, "charge": 0.01, "angle_from_the_leaving_atom": 88}, {"atoms": "Si2–Ge3", "group": "GeH₃", "length_ang": 2.407, "bond_order": 0.9, "charge": 0.12, "angle_from_the_leaving_atom": 122}, {"atoms": "Si2–F5", "group": "F", "length_ang": 1.812, "bond_order": 0.37, "charge": -0.65, "hydrogen_bonds_accepted": 1, "angle_from_the_leaving_atom": 88}, {"atoms": "Si2–H12", "group": "H", "length_ang": 1.492, "bond_order": 0.86, "charge": -0.2, "angle_from_the_leaving_atom": 120}]}, {"point": "saddle 2", "what": "Between the two ends of its descents, Si2–O4 breaks, H16 moves from O6 to O4 and H21 moves from O8 to O6.", "unstable_mode_per_cm": "734i", "that_mode_mostly_changes": ["O8–H21", "O6–H21"], "free_energy_at_25_C_kJ_per_mol": {"ωB97M-V": 86.0, "PBE0-D3(BJ)": 86.5, "r²SCAN-D4": 78.5, "LC-ωPBE-D3(BJ)": 91.8, "ωB97M-V in C-PCM": 83.6}, "energy_without_thermal_terms_by_ωB97M-V_kJ_per_mol": 27.8, "note": "By ωB97M-V, with the thermal terms, it lies under a neighbouring minimum, and so is no barrier from that side.", "centre": "Si2", "centre's_charge": 0.8, "centre's_neighbours": [{"atoms": "Si2–O4", "group": "OH₂, which leaves", "length_ang": 2.489, "bond_order": 0.15, "charge": -0.76, "hydrogen_bonds_accepted": 1}, {"atoms": "Si2–Ge1", "group": "GeH₃", "length_ang": 2.389, "bond_order": 0.96, "charge": 0.2, "angle_from_the_leaving_atom": 81}, {"atoms": "Si2–Ge3", "group": "GeH₃", "length_ang": 2.388, "bond_order": 0.96, "charge": 0.21, "angle_from_the_leaving_atom": 79}, {"atoms": "Si2–F5", "group": "F", "length_ang": 1.68, "bond_order": 0.53, "charge": -0.63, "hydrogen_bonds_accepted": 0, "angle_from_the_leaving_atom": 175}, {"atoms": "Si2–H12", "group": "H", "length_ang": 1.478, "bond_order": 0.92, "charge": -0.15, "angle_from_the_leaving_atom": 75}], "other_changing_bonds": [{"atoms": "O4–H16", "length_ang": 1.021, "bond_order": 0.67}, {"atoms": "O6–H16", "length_ang": 1.568, "bond_order": 0.18}, {"atoms": "O6–H21", "length_ang": 1.166, "bond_order": 0.48}, {"atoms": "O8–H21", "length_ang": 1.27, "bond_order": 0.39}]}, {"point": "the products' complex", "molecules": "Ge₂SiH₇F + OH⁻ + 3 H₂O", "free_energy_at_25_C_kJ_per_mol": {"ωB97M-V": 88.6, "PBE0-D3(BJ)": 90.3, "r²SCAN-D4": 82.9, "LC-ωPBE-D3(BJ)": 96.1, "ωB97M-V in C-PCM": 85.2}, "energy_without_thermal_terms_by_ωB97M-V_kJ_per_mol": 22.9, "centre": "Si2", "centre's_charge": 0.79, "centre's_neighbours": [{"atoms": "Si2–O4", "group": "OH₂, which leaves", "length_ang": 2.483, "bond_order": 0.16, "charge": -0.8, "hydrogen_bonds_accepted": 0}, {"atoms": "Si2–Ge1", "group": "GeH₃", "length_ang": 2.388, "bond_order": 0.96, "charge": 0.21}, {"atoms": "Si2–Ge3", "group": "GeH₃", "length_ang": 2.391, "bond_order": 0.96, "charge": 0.2}, {"atoms": "Si2–F5", "group": "F", "length_ang": 1.685, "bond_order": 0.52, "charge": -0.63, "hydrogen_bonds_accepted": 0}, {"atoms": "Si2–H12", "group": "H", "length_ang": 1.479, "bond_order": 0.92, "charge": -0.15}]}], "barrier": {"at_25_C_kJ_per_mol": {"ωB97M-V": 88.6, "PBE0-D3(BJ)": 90.3, "r²SCAN-D4": 82.9, "LC-ωPBE-D3(BJ)": 96.1, "ωB97M-V in C-PCM": 85.2}, "range_over_the_methods_kJ_per_mol": 13.2, "that_range_as_percent_of_ωB97M-V's_barrier": 15, "by_ωB97M-V_it_runs": "from the separate reactants to the products' complex", "its_parts_by_ωB97M-V_kJ_per_mol": {"energy_in_a_vacuum": -43.5, "the_continuum": 66.5, "zero_point_energy": 8.0, "thermal_enthalpy": -2.4, "minus_T_times_entropy": 60.1}, "the_same_rise_by_the_structures'_B3LYP-D4_kJ_per_mol": 94.9}, "rates": [{"celsius": 25, "barrier_by_ωB97M-V_kJ_per_mol": 88.6, "log10_of_the_rate_per_second_with_1_mol_per_L_of_etchant": {"ωB97M-V": -2.7, "PBE0-D3(BJ)": -3.0, "r²SCAN-D4": -1.7, "LC-ωPBE-D3(BJ)": -4.1, "ωB97M-V in C-PCM": -2.1}, "log10_of_the_dilute_rate_constant_from_the_separate_reactants_by_ωB97M-V_L_per_mol_s": -2.7}, {"celsius": 80, "barrier_by_ωB97M-V_kJ_per_mol": 99.5, "log10_of_the_rate_per_second_with_1_mol_per_L_of_etchant": {"ωB97M-V": -1.9, "PBE0-D3(BJ)": -2.1, "r²SCAN-D4": -1.0, "LC-ωPBE-D3(BJ)": -3.0, "ωB97M-V in C-PCM": -1.4}}], "another_path": {"mechanism": "associative: the centre takes a new group, and the bond breaks afterwards", "points": ["the reactants' complex", "saddle 1", "intermediate 1", {"point": "saddle 3", "what": "Between the two ends of its descents, H17 moves from O6 to O4 and H21 moves from O8 to O6.", "unstable_mode_per_cm": "833i", "that_mode_mostly_changes": ["O8–H21", "O6–H21"], "free_energy_at_25_C_kJ_per_mol": {"ωB97M-V": 81.8, "PBE0-D3(BJ)": 79.6, "r²SCAN-D4": 71.0, "LC-ωPBE-D3(BJ)": 86.4, "ωB97M-V in C-PCM": 74.7}, "energy_without_thermal_terms_by_ωB97M-V_kJ_per_mol": 20.2, "note": "By ωB97M-V, with the thermal terms, it lies under a neighbouring minimum, and so is no barrier from that side.", "centre": "Si2", "centre's_charge": 0.82, "centre's_neighbours": [{"atoms": "Si2–O4", "group": "OH₂, which leaves", "length_ang": 2.103, "bond_order": 0.3, "charge": -0.76, "hydrogen_bonds_accepted": 0}, {"atoms": "Si2–Ge1", "group": "GeH₃", "length_ang": 2.396, "bond_order": 0.95, "charge": 0.18, "angle_from_the_leaving_atom": 88}, {"atoms": "Si2–Ge3", "group": "GeH₃", "length_ang": 2.391, "bond_order": 0.95, "charge": 0.19, "angle_from_the_leaving_atom": 84}, {"atoms": "Si2–F5", "group": "F", "length_ang": 1.727, "bond_order": 0.46, "charge": -0.67, "hydrogen_bonds_accepted": 0, "angle_from_the_leaving_atom": 175}, {"atoms": "Si2–H12", "group": "H", "length_ang": 1.481, "bond_order": 0.91, "charge": -0.16, "angle_from_the_leaving_atom": 81}], "other_changing_bonds": [{"atoms": "O4–H17", "length_ang": 1.028, "bond_order": 0.66}, {"atoms": "O6–H17", "length_ang": 1.55, "bond_order": 0.19}, {"atoms": "O6–H21", "length_ang": 1.181, "bond_order": 0.47}, {"atoms": "O8–H21", "length_ang": 1.253, "bond_order": 0.4}]}, {"point": "intermediate 2", "what": "an adduct", "molecules": "Ge₂SiH₉OF + OH⁻ + 2 H₂O", "free_energy_at_25_C_kJ_per_mol": {"ωB97M-V": 84.1, "PBE0-D3(BJ)": 84.4, "r²SCAN-D4": 77.8, "LC-ωPBE-D3(BJ)": 90.5, "ωB97M-V in C-PCM": 79.3}, "energy_without_thermal_terms_by_ωB97M-V_kJ_per_mol": 17.9, "centre": "Si2", "centre's_charge": 0.81, "centre's_neighbours": [{"atoms": "Si2–O4", "group": "OH₂, which leaves", "length_ang": 2.225, "bond_order": 0.25, "charge": -0.77, "hydrogen_bonds_accepted": 0}, {"atoms": "Si2–Ge1", "group": "GeH₃", "length_ang": 2.389, "bond_order": 0.96, "charge": 0.2, "angle_from_the_leaving_atom": 82}, {"atoms": "Si2–Ge3", "group": "GeH₃", "length_ang": 2.394, "bond_order": 0.96, "charge": 0.19, "angle_from_the_leaving_atom": 86}, {"atoms": "Si2–F5", "group": "F", "length_ang": 1.709, "bond_order": 0.48, "charge": -0.65, "hydrogen_bonds_accepted": 0, "angle_from_the_leaving_atom": 175}, {"atoms": "Si2–H12", "group": "H", "length_ang": 1.48, "bond_order": 0.92, "charge": -0.16, "angle_from_the_leaving_atom": 79}], "imaginary_modes_counted_as_real_per_cm": ["10i"]}, {"point": "held point 1", "what": "No lower saddle was found for this part, in which Si2–O4 breaks. In its place this is the structure relaxed with Si2–O4 held apart, from which DFT falls to the bonded side when it's let go.", "force_left_on_that_bond_eV_per_ang": 0.06, "free_energy_at_25_C_kJ_per_mol": {"ωB97M-V": 91.1, "PBE0-D3(BJ)": 92.3, "r²SCAN-D4": 85.4, "LC-ωPBE-D3(BJ)": 97.7, "ωB97M-V in C-PCM": 94.2}, "energy_without_thermal_terms_by_ωB97M-V_kJ_per_mol": 30.8, "centre": "Si2", "centre's_charge": 0.8, "centre's_neighbours": [{"atoms": "Si2–O4", "group": "OH₂, which leaves", "length_ang": 3.368, "bond_order": 0, "charge": -0.86, "hydrogen_bonds_accepted": 0}, {"atoms": "Si2–Ge1", "group": "GeH₃", "length_ang": 2.396, "bond_order": 0.96, "charge": 0.2, "angle_from_the_leaving_atom": 73}, {"atoms": "Si2–Ge3", "group": "GeH₃", "length_ang": 2.394, "bond_order": 0.97, "charge": 0.21, "angle_from_the_leaving_atom": 81}, {"atoms": "Si2–F5", "group": "F", "length_ang": 1.654, "bond_order": 0.59, "charge": -0.6, "hydrogen_bonds_accepted": 0, "angle_from_the_leaving_atom": 172}, {"atoms": "Si2–H12", "group": "H", "length_ang": 1.481, "bond_order": 0.92, "charge": -0.15, "angle_from_the_leaving_atom": 70}], "other_imaginary_modes_counted_as_real_per_cm": ["6i"]}, "the products' complex"], "barrier_at_25_C_kJ_per_mol": {"ωB97M-V": 91.1, "PBE0-D3(BJ)": 92.3, "r²SCAN-D4": 85.4, "LC-ωPBE-D3(BJ)": 97.7, "ωB97M-V in C-PCM": 94.2}}, "net_reaction": {"about": "That bond's reaction with the neutral reagent, between separate molecules in the continuum with no explicit water, each at 1 mol/L but for water, which is pure. Against eight measured equilibria, ωB97M-V's net reactions are 28 kJ/mol (109%) too favourable for the four in which HF replaces a borate's OH, and 6 (47%) off on average for the rest. Against the NBS tables (Wagman et al., J. Phys. Chem. Ref. Data 11, Suppl. 2, 1982), ωB97M-V in SMD hydrates a lone HF 14 kJ/mol (43%) too weakly, and a water 4 kJ/mol (16%) too strongly, which by itself makes the side with HF too high.", "smiles": "F + O[SiH]([GeH3])[GeH3] >> F[SiH]([GeH3])[GeH3] + O", "free_energy_at_25_C_kJ_per_mol": {"ωB97M-V": -32.8, "PBE0-D3(BJ)": -29.9, "r²SCAN-D4": -32.7, "LC-ωPBE-D3(BJ)": -31.3, "CCSD(T)": -31.8, "ωB97M-V in C-PCM": -28.2}, "energy_without_thermal_terms_by_ωB97M-V_kJ_per_mol": -41.2}, "starts_in_the_search": 8923, "doubts": ["Some of these results are doubtful; see the notes after them."], "series": ["Si–OH, with H or GeH₃ on the centre, in which what changes is the number of GeH₃ groups on the centre", "SiH(GeH₃)₂–OH with each etchant"], "structures_ang": {"the separate cluster": ["O -0.888 0.195 2.021", "Si 0.234 -0.151 0.826", "Ge 0.859 1.815 -0.393", "Ge -0.575 -1.838 -0.672", "H -1.759 0.521 1.744", "H 1.406 -0.667 1.578", "H 1.937 1.473 -1.443", "H 1.424 2.909 0.540", "H -0.359 2.405 -1.136", "H -1.830 -1.343 -1.421", "H -0.950 -3.135 0.079", "H 0.502 -2.183 -1.724"], "the reactants' complex": ["Ge 1.308 0.544 1.518", "Si 0.671 1.284 -0.673", "Ge -1.128 2.861 -0.503", "O 0.321 0.012 -1.678", "F -1.318 -1.672 -0.815", "O 2.283 -2.072 -1.464", "O -2.803 -0.533 1.006", "O 0.470 -3.081 0.449", "H 0.192 -0.294 2.176", "H 1.581 1.759 2.433", "H 2.589 -0.320 1.488", "H 1.827 1.987 -1.293", "H -1.716 3.213 -1.888", "H -0.624 4.170 0.145", "H -2.291 2.342 0.372", "H -0.374 -0.660 -1.355", "H 1.723 -1.303 -1.693", "H 1.758 -2.509 -0.756", "H -2.238 -0.960 0.307", "H -2.606 0.413 0.930", "H 0.628 -2.624 1.289", "H -0.254 -2.556 0.007"], "saddle 1": ["Ge 0.264 1.683 0.028", "Si -0.596 -0.051 1.442", "Ge -1.070 1.214 3.473", "O 0.470 -1.133 2.166", "F -0.155 -1.259 -0.285", "O 1.057 -0.588 -3.778", "O -1.471 -0.743 -2.500", "O 2.220 -1.546 -1.381", "H -0.590 1.885 -1.245", "H 1.703 1.365 -0.440", "H 0.323 3.059 0.741", "H -1.970 -0.520 1.126", "H -2.109 2.347 3.227", "H 0.162 1.945 4.083", "H -1.660 0.391 4.657", "H 0.805 -1.785 1.531", "H 1.572 -0.921 -3.011", "H 0.134 -0.601 -3.442", "H -1.023 -0.935 -1.635", "H -1.804 0.162 -2.402", "H 1.342 -1.472 -0.923", "H 2.396 -2.497 -1.431"], "intermediate 1": ["Ge -0.235 -0.965 -2.734", "Si 1.143 0.226 -0.995", "Ge 1.021 -1.640 0.522", "O -0.028 1.471 -0.993", "F 2.074 1.184 0.228", "O 0.994 1.401 2.703", "O -2.514 0.661 -0.153", "O -1.780 0.882 2.563", "H 0.475 -2.204 -3.378", "H -0.633 -0.114 -3.988", "H -1.614 -1.563 -2.288", "H 2.320 0.304 -1.909", "H 1.345 -2.961 -0.223", "H -0.421 -1.813 1.062", "H 1.948 -1.598 1.766", "H 0.199 2.208 -0.404", "H 1.376 0.672 3.216", "H 1.426 1.332 1.822", "H -1.650 0.962 -0.524", "H -2.601 -0.253 -0.467", "H -0.812 1.045 2.551", "H -2.034 0.763 1.621"], "saddle 2": ["Ge -1.727 -0.321 -2.183", "Si 0.574 -0.290 -1.543", "Ge 1.520 -2.381 -0.880", "O -0.442 -0.598 0.708", "F 1.346 0.027 -3.002", "O -1.482 1.688 1.318", "O 1.728 0.323 2.346", "O 0.566 2.736 2.114", "H -2.486 0.903 -1.627", "H -1.880 -0.310 -3.722", "H -2.427 -1.589 -1.650", "H 1.003 0.888 -0.760", "H 2.465 -2.221 0.329", "H 0.409 -3.374 -0.480", "H 2.332 -3.022 -2.029", "H -0.919 0.274 0.942", "H -1.094 -1.307 0.816", "H -1.750 2.129 0.498", "H 0.371 3.168 2.957", "H 1.342 1.246 2.313", "H -0.523 2.230 1.698", "H 1.077 -0.200 1.839"], "the products' complex": ["Ge 1.383 -0.182 -2.634", "Si -0.534 -0.724 -1.318", "Ge -2.299 0.887 -1.242", "O 0.592 0.977 0.099", "F -1.257 -1.943 -2.229", "O 0.481 -0.762 3.278", "O -0.975 1.116 2.325", "O 2.358 -0.512 1.555", "H 1.330 1.292 -3.089", "H 2.691 -0.379 -1.839", "H 1.464 -1.062 -3.903", "H -0.281 -1.471 -0.066", "H -3.103 0.787 0.073", "H -3.285 0.645 -2.407", "H -1.769 2.330 -1.361", "H -0.022 1.139 0.861", "H 1.324 0.463 0.527", "H 0.046 -1.621 3.182", "H 2.516 -1.372 1.139", "H -0.441 0.322 2.731", "H 1.612 -0.677 2.260", "H -1.830 0.748 2.057"], "saddle 3": ["Ge -1.278 -0.017 -1.716", "Si 1.095 -0.325 -1.583", "Ge 2.475 1.587 -1.182", "O 0.902 -0.350 0.511", "F 1.365 -0.393 -3.288", "O -0.417 -2.302 1.542", "O -0.705 1.422 1.785", "O -2.034 -0.730 2.450", "H -1.700 1.342 -1.110", "H -1.793 -0.036 -3.176", "H -2.059 -1.104 -0.941", "H 1.621 -1.685 -1.329", "H 3.812 1.194 -0.510", "H 2.828 2.348 -2.482", "H 1.782 2.593 -0.233", "H 0.400 0.403 0.925", "H 0.422 -1.184 0.873", "H -0.870 -2.818 0.859", "H -2.109 -0.869 3.405", "H -1.235 1.872 1.110", "H -1.228 -1.578 2.003", "H -1.273 0.634 2.086"], "intermediate 2": ["Ge -2.503 -0.648 1.851", "Si -0.576 0.763 1.775", "Ge 1.551 -0.245 1.339", "O -0.937 0.603 -0.414", "F -0.380 1.008 3.455", "O -0.261 -1.636 -1.740", "O 1.377 -0.207 -3.080", "O 0.749 1.998 -1.967", "H -2.320 -1.886 0.946", "H -3.768 0.091 1.357", "H -2.796 -1.157 3.282", "H -0.750 2.188 1.419", "H 1.388 -1.701 0.847", "H 2.347 0.511 0.252", "H 2.432 -0.292 2.611", "H -0.768 -0.285 -0.839", "H 0.247 -2.177 -1.118", "H 0.450 -1.107 -2.288", "H 2.296 -0.451 -2.895", "H 1.070 1.119 -2.428", "H 1.499 2.292 -1.429", "H -0.348 1.219 -0.936"], "held point 1": ["Ge 1.367 -2.267 -1.041", "Si 0.259 -0.236 -1.664", "Ge 1.675 1.695 -1.633", "O 0.863 -0.071 1.646", "F -0.220 -0.420 -3.236", "O -2.777 0.559 1.524", "O -0.784 2.143 1.255", "O -1.454 -1.622 1.805", "H 0.499 -3.118 -0.094", "H 1.657 -3.098 -2.311", "H 2.708 -1.967 -0.347", "H -1.005 -0.031 -0.920", "H 0.873 2.977 -1.939", "H 2.373 1.856 -0.272", "H 2.758 1.534 -2.721", "H 0.394 0.787 1.527", "H 0.120 -0.712 1.733", "H -3.337 0.562 0.734", "H -1.482 -2.113 0.971", "H -1.623 1.541 1.353", "H -2.029 -0.775 1.647", "H -0.835 2.777 1.984"]}, "notes_on_the_results": {"doubts": ["The highest point of the climb is the products' complex, and no saddle, so the barrier is only a rough one."]}, "run_times": ["search by a learned potential (OrbMol-v2) plus a model of solvation, 4 runs (10 to 22 atoms): 18 to 1,268 s each on 16 vCPUs (AMD EPYC, Intel Xeon).", "convergence of saddles, with the descents to their ends, by B3LYP-D4 in C-PCM water, in PySCF, 4 runs (22 atoms): 332 to 728 s each on 8 vCPUs (AMD EPYC, Intel Xeon).", "relaxation of the lowest candidates by B3LYP-D4 in C-PCM water, in PySCF, 5 runs (22 atoms): 38 to 615 s each on 8 vCPUs (AMD EPYC).", "vibrations by B3LYP-D4 in C-PCM water, in PySCF, 8 runs (22 atoms): 396 to 723 s each on 16 vCPUs (AMD EPYC, Intel Xeon).", "relaxation of the lowest candidates by B3LYP-D4 in C-PCM water, in PySCF, 5 runs (2 to 12 atoms): 12 to 149 s each on 4 vCPUs (AMD EPYC, Intel Xeon).", "vibrations by B3LYP-D4 in C-PCM water, in PySCF, 5 runs (2 to 12 atoms): 7 to 295 s each on 4 vCPUs (AMD EPYC, Intel Xeon).", "search by a learned potential (OrbMol-v2) plus a model of solvation, 2 runs (2 to 3 atoms): 10 to 11 s each on 4 vCPUs (AMD EPYC).", "def2-TZVPD single points in PySCF, in four functionals in SMD water, and in ωB97M-V also in C-PCM and a vacuum, 13 runs (2 to 22 atoms): 11 to 745 s each on 4 vCPUs (AMD EPYC, Intel Xeon)."]}